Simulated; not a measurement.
{"material": "amorphous SiO₂/largely crystalline HfO₂ with an oxide layer of 75% W and 25% Lu", "family": "dipole layers between amorphous silica and largely crystalline hafnia", "design": {"dopant": "Lu", "codopant": "W", "share": 75}, "added_cations_1e14_per_cm2": {"Lu": 1.81, "W": 5.44}, "method": "Learned potentials made this structure. NEP89 quenched the two films, and PET-MAD relaxed them, and then, with every mass set to 25 u, melted the middle of the stack at 5000 K, held it at 3200 K for 4.5 ps, cooled it to 1400 K in 9 ps and then to 100 K, and relaxed it. r²SCAN at 500 eV (PAW, Γ point, dipole correction) then relaxed it for up to 12 steps, towards 0.12 eV/Å. Atoms tagged 0 stayed where the potentials put them, and those tagged 2 moved as one body. The undoped stacks' and crystalline oxides' values were calculated beforehand in the DFT code, with the same PAW files. A threshold shift is the vacuum step of a blank, which is the same stack with a layer of HfO₂, less this stack's.", "check_against_measurements": "This method missed its check: for six elements, differences between mean shifts were 0.32 V off, where 0.25 was allowed and predicting no change gives 0.44. That supports a large change's direction, and not its size. The other quantities are unchecked. No measured shift was compared for Lu. No measured shift was compared for W.", "limits": "There is no silicon channel, gate metal or fixed charge, and the layer was put at the interface by hand. The potentials have no explicit long-range electrostatics. PET-MAD's energies favour large dipoles more than r²SCAN's do, so it probably exaggerates differences between layers. The slab's free faces can set its gap. The melt's height is fixed by an assumed volume for each oxide, which the added thickness mostly repeats.", "note": "This is one small glass. Its step scatters from glass to glass by 0.6 to 1.2 V, depending on the layer, so only the mean of many is a prediction. A state's shares are as the DFT code divides it among the atoms, and another division would give other shares.", "zero_of_the_shifts": "The blank only adds HfO₂ to HfO₂, which should shift nothing, yet its vacuum step lies 0.26 ± 0.05 V from that of the stack with no layer, for an unknown cause. So the zero of these shifts is unsure by about that much, and those from the blank were mostly more negative than the measured ones. This layer's mean shift is negative from the blank and positive from the stack with no layer, so the calculation doesn't show which way it moves a threshold.", "threshold_shift_of_all_cells_V": {"mean": -0.038, "standard_error": 0.074, "cells": 126, "mean_from_the_stack_with_no_layer": 0.243}, "r2SCAN": {"vacuum_step_hafnia_less_silica_eV": -2.984, "slab_gap_eV": 1.089, "highest_filled_state_shares": {"O": 0.95, "Si": 0.05, "Hf": 0.0, "W": 0.0, "Lu": 0.0}, "lowest_empty_state_shares": {"O": 0.38, "Si": 0.0, "Hf": 0.05, "W": 0.56, "Lu": 0.01}, "threshold_shift_V": 1.366, "largest_force_left_eV_per_angstrom": 1.91, "dopants": {"Lu": {"effective_coordination_number": 5.56, "oxygen_bond_angstrom": 2.211, "share_of_its_oxygens_on_Si": 0.08, "share_of_its_oxygens_on_Hf": 0.75}, "W": {"effective_coordination_number": 4.52, "oxygen_bond_angstrom": 1.82, "share_of_its_oxygens_on_Si": 0.23, "share_of_its_oxygens_on_Hf": 0.46}}, "Si_O_Si_bridges": 44, "oxygens_on_one_Si": 9, "O_O_bonds": 0}, "structure_from_the_learned_potentials": {"cell_angstrom": [10.5, 10.5, 30.0], "elements": "O O O O Si O Si O O O O O Si O O Si Si Si O Si Si O O O Si O Si O O Si O O O Si O O O O O Si Si O O Si O O O O O Si Si O O O O O O Si Si O Si O O O Si Si O O Si O O Si O O Hf Hf O O O O O O O O O Hf Hf O Hf O Hf Hf Hf Hf O O Hf O Hf O O O O O O O O Hf Hf O Hf Hf Hf O O O Hf O O O O O O Hf O Hf O O O O O O Hf Hf O O O Hf O O O O Hf Hf O W O W W Lu W Lu O O O O O O O O O O O O O O O O W W O O O", "tags": "10110000110111101011100100001110110111110001000101110100000011100101001011211212112221121211122221221211121222221122222121121111121221211112221211111111111111111111111111111", "positions_angstrom": [[2.467, 7.256, 10.308], [8.443, 6.073, 7.691], [4.696, 5.556, 13.438], [5.059, 10.139, 11.869], [9.724, 2.888, 8.173], [2.887, 0.908, 7.877], [4.263, 3.494, 6.845], [10.034, 6.24, 5.681], [0.96, 9.275, 9.898], [9.761, 1.663, 12.453], [4.219, 4.968, 6.178], [9.106, 6.276, 10.343], [3.644, 1.764, 9.06], [5.128, 6.63, 10.263], [0.186, 1.099, 15.031], [7.697, 0.242, 5.702], [7.955, 10.085, 15.286], [8.454, 5.959, 6.058], [7.56, 2.606, 11.336], [3.592, 3.663, 11.006], [3.926, 9.593, 12.91], [3.634, 6.554, 8.04], [2.22, 6.694, 5.875], [9.331, 3.289, 14.673], [1.938, 1.7, 6.791], [7.77, 4.581, 5.468], [6.352, 8.117, 5.962], [4.83, 7.526, 5.818], [7.404, 4.449, 9.497], [5.15, 10.137, 10.218], [2.99, 2.487, 14.995], [3.028, 2.708, 6.089], [8.924, 8.871, 8.916], [8.728, 5.332, 9.069], [8.655, 2.882, 6.985], [9.469, 2.066, 9.631], [2.566, 9.28, 12.069], [5.223, 3.685, 11.042], [2.956, 2.239, 10.467], [9.177, 2.54, 11.183], [7.491, 9.409, 8.345], [9.236, 10.458, 5.259], [0.541, 7.594, 7.776], [9.537, 1.702, 14.068], [6.641, 9.567, 5.23], [3.904, 3.24, 8.437], [10.012, 4.357, 8.807], [6.591, 9.642, 9.692], [6.643, 8.289, 7.545], [3.69, 6.345, 9.686], [6.78, 4.0, 10.96], [3.735, 9.451, 9.749], [7.672, 0.173, 7.336], [8.142, 0.939, 14.428], [0.144, 10.117, 7.544], [0.609, 8.67, 5.375], [5.844, 3.1, 6.674], [0.024, 8.908, 8.624], [0.727, 7.261, 6.176], [7.322, 1.73, 5.15], [8.978, 5.446, 11.737], [9.765, 4.04, 11.554], [3.044, 4.905, 10.189], [1.306, 0.767, 5.618], [0.179, 10.134, 5.913], [2.419, 8.828, 10.492], [0.671, 2.4, 7.591], [7.408, 5.115, 12.018], [3.73, 6.478, 6.442], [7.495, 7.1, 5.416], [5.039, 1.085, 9.489], [7.357, 3.101, 6.056], [4.948, 5.382, 21.191], [2.232, 1.937, 20.84], [7.356, 7.143, 24.422], [1.162, 3.668, 20.747], [7.83, 0.215, 19.196], [8.503, 1.894, 24.85], [4.406, 0.842, 16.839], [8.83, 3.645, 23.037], [9.818, 7.028, 19.368], [2.365, 8.654, 20.822], [3.253, 5.39, 24.847], [0.856, 3.641, 22.844], [0.817, 8.893, 24.802], [1.145, 0.229, 20.76], [8.925, 1.937, 19.609], [8.505, 8.892, 24.85], [6.248, 3.621, 20.658], [6.104, 3.646, 22.837], [0.21, 0.285, 17.011], [1.706, 7.862, 17.058], [0.915, 7.058, 20.666], [7.356, 3.644, 24.423], [3.259, 8.897, 24.846], [6.063, 8.895, 24.791], [4.695, 8.896, 23.316], [7.682, 3.525, 19.186], [9.947, 8.894, 23.328], [3.258, 1.894, 24.846], [3.593, 0.054, 14.187], [3.575, 3.644, 23.029], [7.349, 7.848, 18.734], [2.077, 6.808, 18.807], [2.714, 0.021, 19.352], [3.579, 7.144, 23.037], [9.008, 4.991, 17.263], [4.695, 1.896, 23.316], [7.359, 0.142, 24.423], [0.814, 1.895, 24.804], [9.946, 1.895, 23.329], [2.108, 3.642, 24.427], [6.44, 0.184, 20.754], [10.393, 0.44, 19.151], [8.828, 7.147, 23.032], [6.058, 5.395, 24.794], [2.108, 7.144, 24.427], [6.105, 7.142, 22.835], [0.858, 7.147, 22.843], [2.239, 5.479, 21.048], [3.578, 0.146, 23.03], [0.282, 8.893, 17.952], [10.301, 8.956, 21.046], [2.113, 0.143, 24.428], [9.498, 2.095, 17.353], [6.387, 7.265, 20.686], [7.573, 8.898, 21.008], [10.232, 1.846, 21.227], [5.006, 1.826, 20.935], [0.811, 5.398, 24.795], [4.767, 7.228, 19.359], [8.501, 5.396, 24.846], [4.692, 5.393, 23.318], [3.631, 5.39, 19.582], [6.062, 1.897, 24.79], [4.919, 8.936, 21.187], [10.2, 5.352, 21.174], [8.963, 5.191, 19.396], [4.932, 3.841, 19.137], [8.831, 0.144, 23.037], [0.857, 0.143, 22.847], [6.106, 0.143, 22.837], [8.998, 8.969, 19.336], [9.942, 5.397, 23.322], [6.485, 9.689, 15.677], [4.31, 6.751, 14.777], [8.89, 9.989, 16.606], [9.828, 3.637, 16.434], [2.999, 0.84, 15.837], [5.905, 8.703, 17.372], [3.734, 8.973, 19.573], [3.581, 2.072, 19.086], [9.647, 6.372, 12.929], [8.651, 8.9, 14.267], [3.896, 4.94, 15.637], [7.432, 5.554, 20.658], [2.412, 3.844, 19.119], [1.931, 1.523, 17.227], [7.516, 1.904, 21.09], [0.972, 4.067, 16.415], [0.095, 7.209, 15.722], [7.987, 6.359, 15.207], [3.147, 3.666, 12.59], [10.232, 3.616, 19.329], [5.475, 7.06, 16.056], [4.479, 8.217, 13.651], [2.671, 7.175, 15.363], [5.597, 3.017, 14.196], [4.096, 3.801, 14.192], [9.274, 7.216, 14.53], [1.854, 9.776, 16.098], [3.592, 8.646, 17.729], [5.226, 10.066, 19.105]]}, "structure_after_r2SCAN": {"cell_angstrom": [10.5, 10.5, 30.0], "elements": "O O O O Si O Si O O O O O Si O O Si Si Si O Si Si O O O Si O Si O O Si O O O Si O O O O O Si Si O O Si O O O O O Si Si O O O O O O Si Si O Si O O O Si Si O O Si O O Si O O Hf Hf O O O O O O O O O Hf Hf O Hf O Hf Hf Hf Hf O O Hf O Hf O O O O O O O O Hf Hf O Hf Hf Hf O O O Hf O O O O O O Hf O Hf O O O O O O Hf Hf O O O Hf O O O O Hf Hf O W O W W Lu W Lu O O O O O O O O O O O O O O O O W W O O O", "tags": "10110000110111101011100100001110110111110001000101110100000011100101001011211212112221121211122221221211121222221122222121121111121221211112221211111111111111111111111111111", "positions_angstrom": [[2.889, 7.24, 10.464], [8.443, 6.073, 7.691], [4.397, 5.499, 13.312], [5.053, 10.179, 11.843], [9.724, 2.888, 8.173], [2.887, 0.908, 7.877], [4.263, 3.494, 6.845], [10.034, 6.24, 5.681], [1.042, 9.117, 9.856], [9.206, 1.618, 12.243], [4.219, 4.968, 6.178], [9.025, 6.29, 10.303], [3.61, 1.77, 9.051], [5.227, 5.843, 10.065], [-0.251, 1.028, 14.72], [7.697, 0.242, 5.702], [7.604, 10.094, 15.069], [8.454, 5.959, 6.058], [7.124, 2.883, 11.11], [3.275, 3.613, 10.961], [3.872, 9.639, 12.809], [3.634, 6.554, 8.04], [2.22, 6.694, 5.875], [8.982, 3.313, 14.434], [1.938, 1.7, 6.791], [7.77, 4.581, 5.468], [6.352, 8.117, 5.962], [4.83, 7.526, 5.818], [7.342, 4.504, 9.342], [5.167, 10.212, 10.194], [2.502, 2.468, 14.749], [3.028, 2.708, 6.089], [8.929, 8.888, 8.937], [8.703, 5.312, 9.038], [8.655, 2.882, 6.985], [9.248, 2.095, 9.566], [2.527, 9.373, 11.962], [4.863, 3.63, 11.153], [2.752, 2.167, 10.375], [8.702, 2.626, 11.032], [7.491, 9.409, 8.345], [9.236, 10.458, 5.259], [0.541, 7.594, 7.776], [9.08, 1.721, 13.844], [6.641, 9.567, 5.23], [3.904, 3.24, 8.437], [10.012, 4.357, 8.807], [6.594, 9.674, 9.688], [6.643, 8.289, 7.545], [3.739, 6.106, 9.613], [6.294, 4.38, 10.709], [3.795, 9.485, 9.677], [7.672, 0.173, 7.336], [7.701, 1.018, 14.354], [0.144, 10.117, 7.544], [0.609, 8.67, 5.375], [5.844, 3.1, 6.674], [0.024, 8.908, 8.624], [0.727, 7.261, 6.176], [7.322, 1.73, 5.15], [8.694, 5.458, 11.659], [9.441, 4.031, 11.54], [2.8, 4.857, 10.074], [1.306, 0.767, 5.618], [0.179, 10.134, 5.913], [2.527, 8.788, 10.427], [0.671, 2.4, 7.591], [7.11, 5.306, 11.896], [3.73, 6.478, 6.442], [7.495, 7.1, 5.416], [5.024, 1.16, 9.51], [7.357, 3.101, 6.056], [4.52, 5.418, 20.809], [1.792, 2.007, 20.464], [6.934, 7.203, 24.026], [0.724, 3.735, 20.333], [7.424, 0.276, 18.834], [8.082, 1.954, 24.453], [4.02, 0.996, 16.649], [8.408, 3.705, 22.64], [9.43, 7.095, 18.971], [1.966, 8.653, 20.446], [2.832, 5.45, 24.451], [0.434, 3.701, 22.448], [0.395, 8.953, 24.406], [0.727, 0.291, 20.376], [8.497, 2.0, 19.206], [8.083, 8.952, 24.454], [5.825, 3.682, 20.26], [5.682, 3.706, 22.441], [-0.155, 0.318, 16.67], [1.346, 7.893, 16.704], [0.515, 7.115, 20.269], [6.934, 3.704, 24.027], [2.838, 8.957, 24.45], [5.641, 8.955, 24.395], [4.274, 8.956, 22.92], [7.266, 3.593, 18.811], [9.525, 8.954, 22.931], [2.837, 1.954, 24.449], [3.486, 0.079, 14.088], [3.153, 3.704, 22.632], [6.969, 7.847, 18.38], [1.705, 6.835, 18.426], [2.341, 0.078, 19.054], [3.158, 7.204, 22.64], [8.547, 5.089, 16.909], [4.273, 1.956, 22.92], [6.937, 0.202, 24.027], [0.393, 1.955, 24.408], [9.525, 1.955, 22.932], [1.687, 3.702, 24.03], [6.047, 0.243, 20.372], [9.969, 0.499, 18.798], [8.406, 7.207, 22.635], [5.637, 5.454, 24.398], [1.687, 7.204, 24.031], [5.684, 7.202, 22.439], [0.436, 7.206, 22.446], [1.814, 5.528, 20.669], [3.157, 0.206, 22.633], [0.01, 8.973, 17.667], [9.897, 9.018, 20.649], [1.692, 0.203, 24.032], [9.103, 2.111, 17.004], [5.992, 7.331, 20.308], [7.169, 8.958, 20.622], [9.8, 1.938, 20.824], [4.587, 1.887, 20.558], [0.389, 5.458, 24.399], [4.374, 7.272, 18.993], [8.079, 5.456, 24.45], [4.271, 5.453, 22.922], [3.213, 5.442, 19.202], [5.641, 1.956, 24.394], [4.51, 8.995, 20.82], [9.762, 5.401, 20.776], [8.517, 5.287, 19.007], [4.529, 3.906, 18.741], [8.41, 0.204, 22.641], [0.436, 0.203, 22.451], [5.685, 0.203, 22.441], [8.617, 9.029, 18.898], [9.521, 5.457, 22.926], [6.134, 9.625, 15.348], [3.972, 6.746, 14.546], [8.481, 9.91, 16.436], [9.425, 3.716, 16.186], [2.655, 0.862, 15.59], [5.521, 8.728, 17.069], [3.341, 9.024, 19.218], [3.175, 2.133, 18.713], [9.38, 6.374, 12.867], [8.399, 9.035, 14.008], [3.436, 4.934, 15.464], [7.003, 5.608, 20.294], [1.994, 3.901, 18.749], [1.521, 1.523, 16.972], [7.098, 1.977, 20.703], [0.566, 4.159, 16.161], [-0.307, 7.237, 15.56], [7.526, 6.57, 14.986], [2.663, 3.701, 12.491], [9.812, 3.715, 18.87], [5.037, 7.017, 15.906], [4.313, 8.197, 13.484], [2.306, 7.214, 14.988], [5.128, 2.948, 14.192], [3.676, 3.794, 14.052], [8.895, 7.316, 14.344], [1.497, 9.818, 15.735], [3.206, 8.722, 17.378], [4.851, 10.108, 18.748]]}, "run_times": ["melt and quench of 2 cells with the learned potential PET-MAD, 64 runs (173 atoms): 2,756 to 6,761 s each on 4 vCPUs (AMD EPYC, Intel Xeon).", "r²SCAN relaxation, 127 runs (173 atoms): 136 to 1,190 s each on 16 vCPUs (AMD EPYC, Intel Xeon).", "HSE06 single point, 4 runs (173 atoms): 491 to 932 s each on 16 vCPUs (AMD EPYC, Intel Xeon)."]}